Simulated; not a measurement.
{"formula": "MgHf2Rh4Zn", "space_group": "R-3m", "property": "surface energy and work function", "of": {"face": "(1 0 -1 1)", "termination": "half a plane of Mg, with Rh at 0.47 Å beneath it as cut"}, "method": {"name": "r²SCAN on a slab", "program": "dft", "known_error": "In our r²SCAN tests, work functions were 0.2 eV too low on average and up to 0.7 (37 faces of 16 crystals), and five elements' mean surface energies within 21% of measurement; compounds' are untested."}, "notes": ["The surface stress is rough: in our test on one face of a metal, it went from 0.8 to 1.9 N/m with the mesh and the thickness.", "The cut leaves half of one plane on each side, and a face that ends in a whole plane can have very different values.", "The cut breaks 18.4 Hf–Rh (2.71 to 2.73 Å), 15.3 Rh–Rh (3.13 to 3.15 Å), 12.2 Mg–Rh (2.72 Å), 9.2 Mg–Hf (3.16 Å), 6.1 Hf–Zn (3.12 Å) and 6.1 Rh–Zn (2.72 Å) bonds per nm², for the two new faces together.", "The slab is bare and stoichiometric. A learned potential (PET-OMat) chose its cut and starting positions, from which r²SCAN relaxed it. A reconstruction may have been missed, and no other thickness was tried.", "The values leave out spin–orbit coupling."], "values": {"surface_energy_J_per_m2": 2.34, "work_function_eV": 3.76, "tensile_surface_stress_averaged_over_directions_N_per_m": 3.3, "outer_atoms_move_out_from_slab_middle_A": {"Mg": 0.09}}, "structure": {"cell": {"a": 4.437, "c": 21.763}, "sites": [["Mg", "3a", 0, 0, 0], ["Hf", "6c", 0, 0, 0.2483], ["Rh", "6c", 0, 0, 0.1252], ["Rh", "6c", 0, 0, 0.3753], ["Zn", "3b", 0, 0, 0.5]], "relaxed_in": "r²SCAN", "starting_structure": "a calculated one from the Alexandria database", "slab": {"atoms": 48, "thickness_A": 11.4, "surface_cell": {"a": 7.69, "b": 8.87, "gamma": 73.2}}}, "ground_state": {"method": "r²SCAN", "program": "dft", "energy_above_hull_meV_per_atom": 3, "magnetic_order": "none"}, "notes_on_the_results": {"notes": ["Another cut of this face gives 2.33 J/m², as the mean of its two sides."]}, "run_times": {"this_property": ["The learned potential PET-OMat, first guess at the structure, which DFT may not use (8 atoms): 11 s on 4 vCPUs (AMD EPYC).", "The learned potential PET-OMat, screening and relaxations of candidate slabs, 3 runs (at most 112 atoms): from 21 s (1 face) to 2.6 min (15 faces) on 16 vCPUs (AMD EPYC), summing to 3.7 min.", "r²SCAN relaxation in a fixed cell, 5 runs (cell with vacuum): from 18 s (16 atoms, 81 k-points, 4 steps) to 2.2 min (48 atoms, 25 k-points, 4 steps) on 16 vCPUs, summing to 5.2 min.", "r²SCAN single point, 9 runs: from 24 s (16 atoms, 169 k-points, cell with vacuum) to 2.1 min (16 atoms, 936 k-points) on 16 vCPUs, summing to 9.4 min.", "r²SCAN single point (8 atoms, 1,521 k-points): 78 s on 4 vCPUs (Intel Xeon).", "Together these used 5.0 vCPU-hours.", "These runs were for 5 cuts of its faces together."]}}